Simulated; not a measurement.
{"formula": "CrSiPO", "space_group": "P4/nmm", "property": "relaxed structure and formation energy", "method": {"name": "r²SCAN", "program": "dft", "known_error": "On magnetic metals in our tests, it missed measured formation enthalpies by 0.08 eV per atom and volumes by 2% on average. Its competing phases and elements may have used any of our builds. Put on one zero, their energies agreed within 0.13 meV per atom in nine of ten, but about one magnetic run in fifty ended in another state."}, "notes": ["The hull is built from a list of measured and predicted phases of these elements, in the same method. Most of those were relaxed by a learned potential and then loosely by DFT, which in a few left the potential's cell as it was.", "In our tests the cohesive energies of 22 transition metals missed by 0.4 eV per atom on average, and a compound carries its elements' errors in proportion.", "The states at the Fermi level are averaged over about 0.1 eV.", "r²SCAN can give a metal moments that are too large, or that the real one lacks, and can choose the wrong order."], "caution": "Some of these results are doubtful; see the notes after them.", "structure": {"origin_choice": 2, "cell": {"a": 4.035, "c": 8.006}, "sites": [["Cr", "2c", 0.25, 0.25, 0.5314], ["Si", "2a", 0.75, 0.25, 0], ["P", "2c", 0.25, 0.25, 0.8554], ["O", "2b", 0.75, 0.25, 0.5]], "relaxed_in": "r²SCAN", "before_relaxation": {"source": "a calculated one from the Open Quantum Materials Database", "space_group": "P4/nmm", "origin_choice": 2, "cell": {"a": 4.091, "c": 7.825}, "sites": [["Cr", "2c", 0.25, 0.25, 0.4671], ["Si", "2a", 0.75, 0.25, 0], ["P", "2c", 0.25, 0.25, 0.8504], ["O", "2b", 0.75, 0.25, 0.5]]}}, "values": {"formation_energy_eV_per_atom": -0.735, "energy_above_hull_meV_per_atom": 685, "cohesive_energy_eV_per_atom": 4.33, "band_gap_eV": 0.0, "states_at_fermi_level_per_eV_per_atom": 0.17, "unenhanced_sommerfeld_coefficient_mJ_per_K2_per_mol_of_atoms": 0.4, "density_g_per_cm3": 3.24, "volume_Å3_per_atom": 16.29, "magnetic_order": "antiferromagnetic", "kind_of_order_is_decided_in_this_method": true, "net_moment_μB_per_formula_unit": 0.0, "dimensions_of_bonding": 3, "is_polar": false, "nearest_neighbours_Å": {"Cr–O": 2.03, "Si–P": 2.33}, "neighbours": {"Cr": "4 O at 2.03 Å and 1 P at 2.59 Å [CrO₄P square pyramid]", "Si": "4 P at 2.33 Å [SiP₄ tetrahedron, angles 104 to 120°]", "P": "4 Si at 2.33 Å and 1 Cr at 2.59 Å", "O": "4 Cr at 2.03 Å"}, "shortest_distances_of_other_pairs_Å": {"Si–Si": 2.85, "Cr–Cr": 2.9}, "lowest_mixture_of_other_formulas": [{"formula": "CrP", "space_group": "Pnma", "share_of_atoms": 0.417, "formation_energy_eV_per_atom": -0.571, "structure_is_from": "the Materials Project"}, {"formula": "SiO2", "space_group": "P3_221", "share_of_atoms": 0.375, "formation_energy_eV_per_atom": -3.021, "structure_is_from": "the Materials Project"}, {"formula": "CrSi2", "space_group": "I4/mmm", "share_of_atoms": 0.125, "formation_energy_eV_per_atom": -0.267, "structure_is_from": "the Materials Project"}, {"formula": "SiP", "space_group": "Cmc2_1", "share_of_atoms": 0.083, "formation_energy_eV_per_atom": -0.182, "structure_is_from": "the Materials Project"}], "energy_above_that_mixture_meV_per_atom": 685}, "notes_on_the_results": {"notes": ["DFT reaches this structure both by itself and after a learned potential has taken the relaxation's first steps. No distortion of lower symmetry was looked for, except any that an order of spins or orbitals brings, so the crystal may be unstable against one.", "The crystal's relaxation moved far from the starting structure.", "Through its 1 P and 4 O, Cr shares edges with 4 Cr, and corners with 4 Cr (Cr–O–Cr 166°) and 4 Si. Through its 4 P, Si shares edges with 4 Si, and corners with 4 Cr and 4 Si (Si–P–Si 120°).", "The formation energy is relative to antiferromagnetic bcc Cr, diamond Si, black P (measured enthalpies usually start from red P or else from white P, which lies higher) and O₂ molecules.", "Another structure of this formula, one from OQMD in space group Pmc2_1, lies 292 meV per atom below the crystal. That structure has a formation energy of −1.026 eV per atom and 16.6 Å³ per atom, and is listed with 8 atoms in its primitive cell. On its own mesh of k-points, that structure's gap is 0.1 eV in r²SCAN (a full calculation may find another magnetic order, and a gap that differs by about 1 eV).", "The CrSi₂ in the mixture lies 21 meV per atom below a measured form, which is in space group P6_422 (COD 1532201).", "In its magnetic order, a distortion strains the crystal by up to 0.4%, which is averaged out in the structure that is given.", "Its electrons could fill whole bands, but these overlap the next by at least 1.00 eV."]}, "run_times": {"relaxation_and_ground_state": ["The learned potential PET-OMat, first guess at the structure, which DFT may not use (8 atoms): 12 s on 4 vCPUs (AMD EPYC).", "r²SCAN single point, 9 runs (8 atoms): from 7 s (64 k-points, spin-polarised) to 26 s (864 k-points, spin-polarised) on 4 vCPUs (AMD EPYC), summing to 2.0 min.", "r²SCAN single point, 15 runs (spin-polarised): from 8 s (16 atoms, 196 k-points, light settings) to 41 s (32 atoms, 216 k-points) on 16 vCPUs (AMD EPYC), summing to 4.7 min.", "r²SCAN relaxation, 12 runs (spin-polarised): from 9 s (8 atoms, 294 k-points, 6 steps) to 65 s (32 atoms, 216 k-points, 7 steps) on 16 vCPUs (AMD EPYC), summing to 6.6 min.", "r²SCAN relaxation (8 atoms, 128 k-points, spin-polarised, 9 steps): 23 s on 4 vCPUs (AMD EPYC).", "r²SCAN single point with band energies (32 atoms, 216 k-points, bands at 86 k-points, spin-polarised): 85 s on 16 vCPUs (AMD EPYC).", "Together these used 3.6 vCPU-hours."]}}